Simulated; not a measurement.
{"formula": "Mg14SnBi", "space_group": "Amm2", "property": "Bader charges", "method": {"name": "r²SCAN, with Bader's analysis of the density", "program": "our DFT code", "known_error": "In our tests on over 100 crystals, our DFT code's and VASP's mean charges of an element differed by 0.01 e in the median, and by about 0.3 e at most, in perchlorates, where our DFT code's match a calculation with all the electrons."}, "notes": ["Sites are numbered by element in the order of the structure's list, and are given only where an element's atoms differ by 0.05 e or more.", "A Bader charge is not an oxidation state: in a salt it's usually smaller, and in an alloy it also counts how the atoms share the space.", "Our own script averages the atoms' charges, and gives any maximum of the density on a bond between two like atoms of a non-metal or metalloid to those atoms.", "Electrons between the atoms, as in an electride, count as an atom's unless the density has a maximum there.", "The values leave out spin–orbit coupling."], "caution": "The crystal's structure or ground state is in some doubt; see the notes after the results.", "structure": {"cell": {"a": 10.381, "b": 6.56, "c": 10.909}, "sites": [["Mg", "2a", 0, 0, -0.0006], ["Mg", "2a", 0, 0, 0.5], ["Mg", "4c", 0.2439, 0, 0.1744], ["Mg", "4c", 0.2486, 0, 0.6737], ["Mg", "4d", 0, 0.2493, 0.7505], ["Mg", "4e", 0.5, 0.2498, 0.2564], ["Mg", "8f", 0.2462, 0.2473, 0.4211], ["Sn", "2b", 0.5, 0, 0.5088], ["Bi", "2b", 0.5, 0, 0.0096]], "relaxed_in": "r²SCAN", "starting_structure": "a calculated one from the Alexandria database"}, "values": {"mean_charges_e": {"Mg": 0.29, "Sn": -2.11, "Bi": -1.99}, "charges_of_unlike_sites_e": {"Mg1": 0.05, "Mg2": 0.07, "Mg3": 0.55, "Mg4": 0.71, "Mg5": 0.17, "Mg6": 1.08, "Mg7": -0.26}, "mean_basin_volumes_Å3": {"Mg": 19.9, "Sn": 46.0, "Bi": 46.6}}, "ground_state": {"method": "r²SCAN", "program": "our DFT code", "energy_above_hull_meV_per_atom": 86, "magnetic_order": "none"}, "notes_on_the_results": {"notes": ["The remaining notes are on the crystal's structure and ground state.", "Another structure of this formula, one from the Materials Project in space group P-6m2, lies 25 meV per atom below the crystal."]}, "run_times": {"this_property": ["Our DFT code, r²SCAN single point with Bader charges (16 atoms, 576 k-points): 33 s on 16 vCPUs (AMD EPYC)."]}}